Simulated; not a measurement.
{"molecule": "PdO", "what": "The cross section and rate for the ionisation of palladium monoxide by electrons, with its polarisability, in the gas", "formula": "OPd", "about": "Each species is calculated as one molecule in vacuum, in its lowest form found. Molecules are chosen to fill series, and some have never been made.", "series": ["The ions of MO, in the gas"], "method": {"structure": "The lowest form found of the neutral, a triplet, from starts that the learned potential OrbMol-v2 proposed. It was relaxed in ωB97X-D3(BJ), in PySCF.", "cross_section": "The binary-encounter-Bethe (BEB) model of Kim and Rudd (Phys. Rev. A 50, 3954), a formula with no fitted constant, on the binding and kinetic energies of Hartree–Fock orbitals from PySCF 2.15.1. Those are in def2-TZVP. The level with the largest share (100%) of the orbital that ωB97X-D3(BJ)'s ion lacks is moved to ωB97M-V's vertical ionisation energy, as is any that lies above that, and the others keep Hartree–Fock's energies, which are often too deep. The rates depend strongly on those levels, so they're rougher than the peak. It's the total over all the ions that a collision gives, but leaves out excitation followed by autoionisation. Orbitals of like energies are listed together. Atoms beyond Ne have that basis uncontracted, and SBKJC core potentials, after Huo and Kim (Chem. Phys. Lett. 319, 576). Ionisation from those cores is left out.", "on_G₀W₀'s_levels": "The same sum, on ωB97X-D3(BJ)'s orbitals in that basis, with their binding energies from PySCF's G₀W₀ (density-fitted, by analytic continuation), and with no level moved. Each estimates a band of the photoelectron spectrum, without spin–orbit coupling, though beyond about 20 eV a real band often breaks up into satellites. Levels that DFT puts deeper than 40 eV only keep DFT's energies, and are marked so. A level's make-up is Löwdin's, in the free atoms' orbitals. Each spin has levels of its own, which only roughly stand for the ion's multiplets.", "dipole_and_polarisability": "ωB97M-V without its VV10 term, in PySCF, with all electrons in x2c-TZVPPall and diffuse functions. The polarisability is the electronic part alone, from the dipole in small static fields."}, "checks_against_measurements": ["On 1 measured peak cross section of a transition metal's compound, BEB on Hartree–Fock's levels is off by 0.30 Å² (2.0%), but that is too few to judge. BEB on G₀W₀'s levels is off by 9.7%.", "The rates, and the cross sections away from the peak, aren't checked.", "On 23 measured first photoelectron bands of transition metals' compounds (mostly closed shells), G₀W₀ is off by a mean of 0.25 eV (2.6%) and at most 0.7 eV, which passes the limit of 5% that was set beforehand. Their deeper levels aren't checked.", "On 16 measured polarisabilities (of hydrides, halides, three metallocenes and OsO4), ωB97M-V is off by a mean of 0.31 Å³ (3.6%), which passes the limit of 6% that was set beforehand, as do its trends. It had no case like this one, so this counts as unchecked."], "vertical_ionisation_energy_eV": {"ωB97M-V": 8.93, "PBE0-D3(BJ)": 8.89, "r²SCAN-D4": 8.81, "B2GP-PLYP-D3(BJ)": 9.06, "CCSD(T)": 8.86}, "Hartree–Fock_orbitals_[binding_eV,kinetic_eV,electrons]": [[9.8, 71.0, 1, "moved to the ionisation energy"], [10.5, 69.6, 1], [10.9, 77.5, 1], [11.6, 66.2, 1], [11.7, 80.1, 2], [12.1, 85.5, 1], [12.6, 81.9, 3], [13.7, 72.0, 1], [14.4, 70.3, 1], [15.7, 74.1, 1], [15.9, 65.9, 1], [28.8, 77.3, 1], [33.7, 82.8, 1], [68.0, 70.2, 3], [69.4, 70.0, 2], [71.0, 70.6, 1], [108.2, 44.5, 2], [557.8, 794.6, 2]], "BEB_cross_section_Å²": {"10 eV": 0.0527, "12 eV": 0.265, "15 eV": 1.09, "20 eV": 2.57, "30 eV": 4.57, "50 eV": 6.33, "70 eV": 6.88, "100 eV": 6.98, "200 eV": 6.01, "500 eV": 3.8, "1000 eV": 2.38}, "its_peak": {"eV": 90, "Å²": 7.0}, "BEB_rate_coefficient_for_Maxwellian_electrons_m³_per_s": {"kT = 2 eV": {"value": 1.8e-16, "with_the_methods'_highest_and_lowest_ionisation_energies": [1.7e-16, 1.8e-16]}, "kT = 3 eV": {"value": 1.4e-15, "with_the_methods'_highest_and_lowest_ionisation_energies": [1.4e-15, 1.5e-15]}, "kT = 5 eV": {"value": 9.2e-15, "with_the_methods'_highest_and_lowest_ionisation_energies": [9.1e-15, 9.3e-15]}, "kT = 10 eV": {"value": 4.7e-14, "with_the_methods'_highest_and_lowest_ionisation_energies": [4.7e-14, 4.7e-14]}}, "on_G₀W₀'s_levels": {"G₀W₀_levels_[binding_eV,kinetic_eV,electrons,make-up]": [[8.7, 75.1, 1, "62% O 2p, 36% Pd 4d"], [9.3, 66.6, 1, "48% Pd 4d, 36% O 2p"], [9.5, 79.3, 1, "53% O 2p, 45% Pd 4d"], [10.1, 82.5, 3, "88% Pd 4d"], [10.7, 81.6, 2, "100% Pd 4d"], [10.8, 73.3, 1, "86% Pd 4d"], [11.6, 69.0, 1, "56% O 2p, 38% Pd 4d"], [11.8, 68.3, 1, "63% Pd 4d, 37% O 2p"], [12.4, 67.7, 1, "54% Pd 4d, 46% O 2p"], [13.5, 69.4, 2, "61% O 2p, 36% Pd 4d"], [25.8, 79.9, 1, "91% O 2s"], [28.5, 83.8, 1, "93% O 2s"], [60.2, 70.7, 5, "100% Pd 4p", "DFT's"], [61.5, 70.8, 1, "99% Pd 4p", "DFT's"], [95.6, 45.3, 2, "100% Pd 4s", "DFT's"], [522.7, 794.0, 2, "100% O 1s", "DFT's"]], "BEB_cross_section_Å²": {"10 eV": 0.115, "12 eV": 0.718, "15 eV": 1.98, "20 eV": 3.8, "30 eV": 6.06, "50 eV": 7.96, "70 eV": 8.49, "100 eV": 8.49, "200 eV": 7.17, "500 eV": 4.46, "1000 eV": 2.77}, "its_peak": {"eV": 84, "Å²": 8.56}, "BEB_rate_coefficient_for_Maxwellian_electrons_m³_per_s": {"kT = 2 eV": 3.5e-16, "kT = 3 eV": 2.5e-15, "kT = 5 eV": 1.4e-14, "kT = 10 eV": 6.5e-14}, "agreement": "Its first level, at 8.73 eV, is 2% below ωB97M-V's vertical ionisation energy without its spin–orbit shift. Its peak is 22% above that on Hartree–Fock's levels, and its rate at kT = 3 eV is 76% above theirs."}, "in_ωB97M-V": {"dipole_moment_D": 4.31, "mean_polarisability_Å³": 5.06}, "atoms_in_ωB97X-D3(BJ)_Å": "Pd 0.000 0.000 0.000; O -0.749 -1.644 -0.395", "run_times": ["ωB97X-D3(BJ) relaxations of a neutral species, with its vibrations, and its single points in four functionals and with spin–orbit coupling, and its ions at that structure, its Hartree–Fock orbitals and its dipole in small fields, in PySCF (2 atoms): 304 s on 4 vCPUs (AMD EPYC).", "ωB97X-D3(BJ) single points of a neutral and its cation, with the neutral's Hartree–Fock orbitals and G0W0 levels, in PySCF (2 atoms): 16 s on 4 vCPUs (AMD EPYC)."]}